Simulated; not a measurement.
{"formula": "Mn4Al11", "space_group": "P-1", "property": "relaxed structure and formation energy", "method": {"name": "r²SCAN", "program": "dft", "known_error": "On magnetic metals in our tests, it missed measured formation enthalpies by 0.08 eV per atom and volumes by 2% on average."}, "notes": ["A learned potential took the relaxation's first steps, and DFT finished it. No distortion of lower symmetry was looked for, except any that an order of spins or orbitals brings, so the crystal may be unstable against one.", "The hull is built from a list of measured and predicted phases of these elements, in the same method. Most of those were relaxed by a learned potential and then loosely by DFT, which in a few left the potential's cell as it was.", "In our tests the cohesive energies of 22 transition metals missed by 0.4 eV per atom on average, and a compound carries its elements' errors in proportion.", "The states at the Fermi level are averaged over about 0.1 eV.", "A label such as Mn1 counts that element's sites, in the structure's order.", "The formation energy is relative to antiferromagnetic δ-Mn (lower in r²SCAN than its usual form) and fcc Al.", "Our list of phases has no other structure of this formula, so none was compared.", "r²SCAN can give a metal moments that are too large, or that the real one lacks, and can choose the wrong order."], "values": {"formation_energy_eV_per_atom": -0.222, "energy_above_hull_meV_per_atom": 9, "cohesive_energy_eV_per_atom": 3.72, "band_gap_eV": 0.0, "states_at_fermi_level_per_eV_per_atom": 0.3, "unenhanced_sommerfeld_coefficient_mJ_per_K2_per_mol_of_atoms": 0.71, "density_g_per_cm3": 4.02, "volume_Å3_per_atom": 14.22, "magnetic_order": "ferrimagnetic", "kind_of_order_is_decided_in_this_method": true, "net_moment_μB_per_formula_unit": 2.17, "dimensions_of_bonding": 3, "is_polar": false, "nearest_neighbours_Å": {"Mn–Al": 2.42}, "neighbours": {"Mn1": "10 Al at 2.46 to 2.85 Å and 1 Mn at 2.71 Å", "Mn2": "10 Al at 2.42 to 2.73 Å", "Al1": "2 Mn at 2.42 Å (180° apart) and 10 Al at 2.72 to 2.92 Å [distorted icosahedron]", "Al2": "3 Mn (1 at 2.46, 1 at 2.52 and 1 at 2.85 Å) and 10 Al at 2.62 to 3.33 Å", "Al3": "4 Mn at 2.53 to 2.75 Å and 9 Al at 2.62 to 3.25 Å", "Al4 and Al5": "4 Mn at 2.56 to 2.70 Å and 8 Al at 2.62 to 3.11 Å", "Al6": "4 Mn at 2.55 to 2.73 Å and 8 Al at 2.66 to 2.99 Å"}, "lowest_mixture_of_other_formulas": [{"formula": "Mn3Al10", "space_group": "P6_3/mmc", "share_of_atoms": 0.751, "formation_energy_eV_per_atom": -0.214, "structure_is_from": "the Materials Project"}, {"formula": "Mn3Al5", "space_group": "I4/mmm", "share_of_atoms": 0.249, "formation_energy_eV_per_atom": -0.283, "structure_is_from": "Alexandria"}], "energy_above_that_mixture_meV_per_atom": 9}, "measured": ["Measured at an unlisted temperature: a = 5.051 Å, b = 5.095 Å, c = 8.879 Å, α = 74.92°, β = 89.35° and γ = 79.53° (Kontio et al., Acta Crystallographica B 36, 435, 1980; COD 2106101). The relaxed volume is 1.6% smaller. In the measured cell, the relaxed fractional coordinates put every atom within 0.16 Å of its measured place.", "The measured magnetic order is antiferromagnetic, down to 2 K, by magnetisation measurements, on single crystals (Khalaniya et al., Crystals, 2025).", "The measured Néel temperature is 65 K, from a kink in the susceptibility, on single crystals (Khalaniya et al., Crystals, 2025).", "A real order can be non-collinear, or repeat over a longer distance than any of the few arrangements that are calculated.", "Measured: formation enthalpy -318.1 kJ/mol.", "Measured: volume 14.45 Å³/atom (diffraction)."], "structure": {"cell": {"a": 5.006, "b": 5.099, "c": 8.804, "alpha": 74.71, "beta": 87.98, "gamma": 79.9}, "sites": [["Mn", "2i", 0.3235, 0.8636, 0.5968], ["Mn", "2i", 0.3372, 0.6108, 0.1287], ["Al", "1a", 0, 0, 0], ["Al", "2i", 0.0659, 0.8442, 0.3179], ["Al", "2i", 0.154, 0.541, 0.8735], ["Al", "2i", 0.1602, 0.3003, 0.3778], ["Al", "2i", 0.4142, 0.3419, 0.6314], ["Al", "2i", 0.4764, 0.1054, 0.1274]], "relaxed_in": "r²SCAN", "before_relaxation": {"source": "a measured one from the Crystallography Open Database", "space_group": "P-1", "cell": {"a": 5.051, "b": 5.095, "c": 8.879, "alpha": 74.92, "beta": 89.35, "gamma": 79.53}, "sites": [["Mn", "2i", 0.3026, 0.8554, 0.6006], ["Mn", "2i", 0.3337, 0.6108, 0.1331], ["Al", "1a", 0, 0, 0], ["Al", "2i", 0.0547, 0.8295, 0.3214], ["Al", "2i", 0.1561, 0.5327, 0.8745], ["Al", "2i", 0.1802, 0.2804, 0.3702], ["Al", "2i", 0.4262, 0.3316, 0.6283], ["Al", "2i", 0.4833, 0.1068, 0.1242]]}}, "notes_on_the_results": {"notes": ["The relaxed crystal is itself among the listed phases, one from the Materials Project, and the Materials Project or the COD lists a sample in its space group."]}, "run_times": {"relaxation_and_ground_state": ["r²SCAN single point (15 atoms, 48 k-points, spin-polarised): 3.9 min on 4 vCPUs (Intel Xeon).", "r²SCAN single point, 51 runs: from 26 s (15 atoms, 224 k-points, light settings) to 19 min (30 atoms, 126 k-points, spin-polarised, light settings) on 16 vCPUs, summing to 1.8 h.", "r²SCAN relaxation, 6 runs (spin-polarised): from 4.3 min (15 atoms, 168 k-points, 8 steps) to 11 min (30 atoms, 96 k-points, 10 steps) on 16 vCPUs, summing to 44 min.", "r²SCAN relaxation (15 atoms, 168 k-points, spin-polarised, 11 steps): 19 min on 32 vCPUs (AMD EPYC).", "r²SCAN relaxation, with its SCF unconverged (15 atoms, 168 k-points, spin-polarised, 3 steps): 4.2 min on 16 vCPUs (Intel Xeon).", "r²SCAN single point with band energies (15 atoms, 480 k-points, bands at 562 k-points, spin-polarised): 2.2 min on 16 vCPUs (Intel Xeon).", "Together these used 53 vCPU-hours."]}}